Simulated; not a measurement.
{"formula": "TeSe", "space_group": "P1", "property": "point defect", "of": {"defect": "F on Se's site", "site": ["Se", "1a", 0.504, 0.23, 0.6816]}, "method": {"name": "DD-RSH-CAM supercell at one k-point, with the atoms held where r²SCAN+rVV10 left them after a search in PBEsol, and corrected for its size", "program": "VASP 6.6.1, with our DFT code for the band gap and the permittivities, and pydefect 0.10.1 for the correction", "known_error": "Seventeen donors' levels were 0.19 eV from measured ones on average, but the six deeper than 0.1 eV were 0.4 off and the worst 1.7."}, "notes": ["Charges from +1 to −1 were calculated, in a supercell of 48 atoms whose images lie 11.5 Å apart. There, at one mean-value k-point, away from Γ, VASP relaxed 13 defect structures with PBEsol, and then, with r²SCAN+rVV10, the best at each charge that the defect held. A relaxation stops, often at its first step in the second functional, once it is predicted to gain under 4 meV more in the first or 8 meV in the second, and that gain is counted. One that runs out of steps may have up to 50 meV left. The size correction (after Kumagai and Oba) uses a static permittivity of 19 to 31 by axis. Of three sites it is on the one that is lowest at a charge of +1, by 0.24 and 0.24 eV in PBEsol. Its other charges were started only there, and on another site its levels may differ.", "Only the nearest neighbours are listed, so longer bonds may be left out.", "The remaining notes are on the crystal's structure and ground state.", "Without spin–orbit coupling, a narrow gap in r²SCAN+rVV10 of a compound of Sb, Te, Hg or Tl can be too wide as well as too narrow.", "With spin–orbit coupling a gap in r²SCAN+rVV10 is usually too narrow, so it needn't be nearer the real one than the gap without."], "caution": "Some of these results are doubtful; see the notes after them.", "structure": {"cell": {"a": 4.314, "b": 4.361, "c": 10.986, "alpha": 89.07, "beta": 89.46, "gamma": 61.12}, "sites": [["Te", "1a", 0, 0, 0], ["Te", "1a", 0.0043, 0.9924, 0.5149], ["Te", "1a", 0.7362, 0.7229, 0.336], ["Se", "1a", 0.5047, 0.2229, 0.1666], ["Se", "1a", 0.504, 0.23, 0.6816], ["Se", "1a", 0.7339, 0.7725, 0.8357]], "relaxed_in": "r²SCAN+rVV10", "starting_structure": "a calculated one from the Materials Project"}, "values": {"host_band_gap_eV": 0.89, "stable_charges": [1, 0, -1], "transition_levels": [{"charges": "+1/0", "above_valence_band_eV": 0.48, "below_conduction_band_eV": 0.41}, {"charges": "0/-1", "above_valence_band_eV": 0.53, "below_conduction_band_eV": 0.35}]}, "ground_state": {"method": "r²SCAN+rVV10", "program": "our DFT code", "energy_above_hull_meV_per_atom": 2, "magnetic_order": "none"}, "notes_on_the_results": {"notes": ["VASP then ran DD-RSH-CAM on three of the defect's structures and on the perfect cell, with the atoms held. Those are the states that were stable in r²SCAN or might become so, and the hybrid hasn't tested any other charge. The valence-band top is the perfect cell's highest level, moved by r²SCAN's step from its k-point to the true top, and the gap of 0.9 eV is DD-RSH-CAM's by our DFT code. These values leave out spin–orbit coupling, which narrows the ground state's gap by 0.14 eV. DD-RSH-CAM's share of exact exchange falls from 100% at short range to 5% at long range, which is the inverse of the crystal's electronic permittivity, and is half way between at 0.4 Å.", "As the Fermi level rises through the gap, the defect's charge goes from +1 to 0, then −1. (+1/0) lies 0.48 eV above the valence-band top and 0.41 eV below the conduction-band bottom. (0/−1) lies 0.53 eV above the valence-band top and 0.35 eV below the conduction-band bottom.", "Counting from the valence-band top, the study from r²SCAN+rVV10's energies, in HSE06's gap of 1.0 eV, has (+1/0) at 0.45 eV; (0/−1) at 0.53 eV. That puts (+1/0) 0.57 eV and (0/−1) 0.49 eV below HSE06's conduction-band bottom.", "At a charge of +1, it has 1 Te at 2.00 Å, where Se had 1 Se at 2.42 Å and 1 Te at 2.63 Å (of which 1 Se is now 3.33 Å away), and lies 0.8 Å off the site, and one Se atom has moved 0.8 Å away from the defect's site. At a charge of 0, with one unpaired electron and 65% of the atoms' spin on one Se and one Te, it has 1 Te at 2.00 Å, where Se had 1 Se at 2.42 Å and 1 Te at 2.63 Å (of which 1 Se is now 3.14 Å away), and lies 0.9 Å off the site. At a charge of −1, it has 1 Te at 1.99 Å, where Se had 1 Se at 2.42 Å and 1 Te at 2.63 Å (of which 1 Se is now 3.11 Å away), and lies 1.0 Å off the site.", "The charge 0 is stable by only 0.03 eV, which is within this method's error, so it may not be stable at all."]}, "run_times": {"this_property": ["Our DFT code, r²SCAN DFPT permittivity and Born charges with their ground state (6 atoms, 252 k-points, further k-points of its own for the field's response): 2.3 min on 16 vCPUs (AMD EPYC).", "Our DFT code, RPA@r²SCAN dielectric matrix at one q-point with its ground state (6 atoms, 4 k-points, 755 empty bands, 150 eV screening cutoff): 12 s on 16 vCPUs (AMD EPYC).", "Our DFT code, DD-RSH-CAM single point (6 atoms, 96 k-points): 3.1 min on 16 vCPUs (Intel Xeon).", "Our DFT code, DD-RSH-CAM's screened stand-in single point with band energies (6 atoms, 96 k-points, bands at 6 k-points): 5.6 min on 16 vCPUs (AMD EPYC).", "Our DFT code, r²SCAN single point, 2 runs (6 atoms): 10 s (50 k-points) and 26 s (252 k-points) on 4 vCPUs (Intel Xeon).", "Our DFT code, r²SCAN single point with band energies, 5 runs (6 atoms): from 14 s (140 k-points, bands at 15 k-points) to 56 s (140 k-points, bands at 370 k-points) on 4 vCPUs, summing to 2.3 min.", "Our DFT code, r²SCAN single point with band energies (6 atoms, 140 k-points, bands at 15 k-points): 5 s on 16 vCPUs (AMD EPYC).", "Our DFT code, HSE06 single point with band energies (6 atoms, 96 k-points, bands at 7 k-points): 4.0 min on 16 vCPUs (AMD EPYC).", "Our DFT code, r²SCAN DFPT Γ-point phonons, permittivity and Born charges with their ground state (6 atoms, 252 k-points, further k-points of its own for the field's response): 3.2 min on 16 vCPUs (AMD EPYC).", "pydefect, finite-size charge corrections, 14 runs: 2 to 3 s each on 4 vCPUs (AMD EPYC), summing to 39 s.", "Its runs, timed or not, include those on the perfect crystal, and the semilocal search for the defect's structures."]}}